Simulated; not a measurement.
{"formula": "Y4Mg3Pt2", "space_group": "P2/m", "property": "electric field gradients and quadrupole couplings", "method": {"name": "r²SCAN", "program": "dft", "known_error": "These runs use's own PAW data, which differ from the ground state's."}, "notes": ["The gradients are for atoms at rest. Vzz is the tensor's principal value of largest size. A coupling is the size of eQVzz/h, for the isotope's tabulated quadrupole moment Q (Stone, IAEA, INDC(NDS)-0833, 2021). A site's number counts its element's sites in the structure's order.", "Spin–orbit coupling is left out, which can move the gradients at and beside Pt. In our tests it moved some heavy elements' by next to nothing, and Bi's in Bi₂Se₃ by over half.", "We haven't compared a gradient at Pt with measurement, so the known error doesn't cover it."], "caution": "Some of these results are doubtful; see the notes after them.", "structure": {"cell": {"a": 7.559, "b": 3.728, "c": 8.422, "beta": 106.14}, "sites": [["Y", "2m", 0.0701, 0, 0.7149], ["Y", "2m", 0.3894, 0, 0.1705], ["Mg", "1b", 0, 0.5, 0], ["Mg", "2n", 0.3008, 0.5, 0.5121], ["Pt", "2n", 0.3275, 0.5, 0.8778]], "relaxed_in": "r²SCAN", "starting_structure": "a calculated one, made by putting other elements into a structure from the Materials Project or the Crystallography Open Database and relaxing it with the learned potential PET-OMat"}, "values": {"sites": {"Y1": {"Vzz_1e21_V_per_m2": 4.28, "asymmetry": 0.12}, "Y2": {"Vzz_1e21_V_per_m2": 1.67, "asymmetry": 0.89}, "Mg1": {"Vzz_1e21_V_per_m2": -1.36, "asymmetry": 0.34, "isotope": "25Mg", "quadrupole_coupling_size_MHz": 6.56, "highest_NQR_line_MHz": 1.93}, "Mg2": {"Vzz_1e21_V_per_m2": -0.96, "asymmetry": 0.57, "isotope": "25Mg", "quadrupole_coupling_size_MHz": 4.63, "highest_NQR_line_MHz": 1.32}, "Pt": {"Vzz_1e21_V_per_m2": 27.3, "asymmetry": 0.66, "Vzz_axis": "along b"}}}, "ground_state": {"method": "r²SCAN", "program": "dft", "energy_above_hull_meV_per_atom": 46, "magnetic_order": "none"}, "notes_on_the_results": {"notes": ["By Löwdin's projections in the DFT code, Pt's d orbitals hold 9.07 electrons, and dxy + dx²−y² − (dxz + dyz)/2 − dz² is +0.01, with z along the axis of Vzz. These counts move charge from anions to cations, so they compare only between sites with like neighbours, and to about 0.03 electron. A positive imbalance makes Vzz more positive, but uneven p orbitals, which aren't counted, often outweigh it.", "The gradient at Pt is what is left of large parts that cancel.", "At Y1, Y2, Mg1 and Mg2, a coarser mesh of k-points may change the gradient by up to a quarter, or by 0.04 × 10²¹ V/m² where it is small.", "Where the asymmetry is near 1, Vzz's sign and axis say little."]}, "run_times": {"this_property": ["r²SCAN single point with electric field gradients (9 atoms, 1,728 k-points): 1.8 min on 16 vCPUs (Intel Xeon).", "r²SCAN single point with electric field gradients on a coarser k-mesh as a check (9 atoms, 840 k-points): 2.7 min on 4 vCPUs (Intel Xeon).", "r²SCAN single point (9 atoms, 384 k-points): 12 s on 16 vCPUs (AMD EPYC).", "Together these used 43 vCPU-minutes."]}}